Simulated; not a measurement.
{"step": "Ni(CO)4* → Ni(CO)3* + CO*", "covered_by": "H*, 3 in the cell, or 2.6 a nm²", "face": "NiSi(111)", "about": "Part of a network of reactions for the thermal atomic layer deposition of NiSi on itself. The slab was cut from the crystal at rev-vdW-DF2's lattice (a = 5.156, b = 3.364, c = 5.600 Å), and is 8.2 Å thick, with its lowest 57% of atoms held and Ni and Si outermost. In rev-vdW-DF2 it had the lowest surface energy, by only 1 to 3%, of 39 endings of 9 low-index faces that aren't polar, each in its smallest cell, at chemical potentials midway between those of the film's equilibria with its two neighbouring solids. In rev-vdW-DF2's tests of this slab with Cl, CO and an adatom, a finer k-mesh than the energies' moved an energy of adsorption by up to 0.01 eV (0.8%), a wider cell (where the site was the same) by 0.009 eV (0.7%), and more held layers by 0.03 eV (2.3%), where the percentages are of those energies' mean size.", "method": "Plane-wave PAW DFT in our DFT code. rev-vdW-DF2 made the structures and vibrations, from starts that learned potentials proposed, and r²SCAN+rVV10, optB88-vdW and RPBE are single points on those structures. optB88-vdW is close kin to rev-vdW-DF2, so their agreement shows little. RPBE has no dispersion, so it binds large fragments too weakly, to the slab and to each other. A star marks what is adsorbed. Energies are electronic, with no zero-point energy unless they say so. PET-MAD ran with D3 dispersion. The slab is Ni42Si48, with its lowest 51 atoms held, in a cell of 1.16 nm² by 25 Å, with a dipole correction. Its k-mesh is 2×2 shifted for structures and 3×3 shifted for energies, which are extrapolated from a Gaussian smearing of 0.2 eV. Each energy had a search for lower electronic states. rev-vdW-DF2's also tested for a magnet, and the other methods have spin only where it found one. In a bond or a structure the slab's atoms are marked (s) and the layer's (l), and z is from the slab's highest atom under the layer alone. Atoms count as bonded within 1.22 times the sum of their covalent radii plus 0.1 Å, and hollows of different stacking aren't told apart. Wavenumbers are with the slab held still, so by the reduced mass the stretch of a bond to one of its atoms is too low, by up to about half where that atom is much the lighter. The layer is held still too, so the stretch of a heavy atom's bond to one of its light atoms can be several times too low. The layer's copies are spectators, and whatever the equation names is added to them. Every structure has that same count, which stay whole on the slab but are arranged anew, and its energy is taken against the layer alone, as its own search arranged it, which needn't be the lowest way. What is added can squeeze the spectators into the rest of a small cell, which can cost more than on a wide face at this coverage. Only a metal atom that is added, bare or in a complex, may bond to spectators, and not if one of its ligands is their like. Any other bond to one counts as another species, and so as another step. Whether such a layer would form, or last at a process's temperature, isn't tested here. Each reactant and product is at its lowest found, in a cell of its own with the whole layer. But Ni(CO)4* was sought by landing the free molecule, so a lower form may lie behind a barrier. A path may pass through such a form, and the values still count from the given one.", "the_layer_alone_in_rev-vdW-DF2": {"copies_by_their_bonds": {"H to 1 Si": 3}}, "search": "The learned potential PET-MAD began 18 scans and 40 guesses with the bonds half made, tried tops in 64 further arrangements of the spectators, and refined the lowest. DFT tried 3 of its lowest paths, and a lower one may exist. Moves between sites, of the spectators too, are taken to be faster than the step.", "known_errors": ["Against 15 barriers of small molecules on Ru, Rh, Ir and NiAl, derived from measurements (three are those of functionals that match molecular beams, one of them RPBE), the mean absolute error was 0.41 eV (46% of the mean size) in rev-vdW-DF2, 0.50 (55%) in r²SCAN+rVV10, 0.35 (39%) in optB88-vdW and 0.16 (18%) in RPBE. On average rev-vdW-DF2 put the 7 from the gas 0.56 eV (77%) too low, the 5 splittings on the surface 0.29 eV (31%) too low and the 3 recombinations 0.28 eV (22%) too high. In rev-vdW-DF2, 29 differences between them of over 0.2 eV (0.87 on average) were 58% off, and 86% had the right sign. So rev-vdW-DF2 missed our pass mark (0.2 eV and 25%, with differences under 50% off and 85% right in sign). RPBE met it. Trends between faces are barely tested. No measured case had a halogen, a precursor or a large ligand, or was on Mo or a silicide.", "In all 26 whole reactions that were checked against tabulated enthalpies (of metal halides, carbonyls and RuO₄), all four methods put the way from the gaseous precursor to the film too far uphill, by a mean 1.6 to 1.9 eV a molecule (47% to 57% of the mean size). Their spread doesn't show this error, and how it's shared among the steps is unknown.", "That check is of clean faces. Among spectators only two values were checked, water's binding among O on Ru and CO's barrier to burning among O on Rh (with 0.44 of a layer, against the measured 0.5), and the mean absolute error was 0.18 eV (20% of the mean size) in rev-vdW-DF2, 0.33 (37%) in r²SCAN+rVV10, 0.18 (21%) in optB88-vdW and 0.27 (30%) in RPBE. These are too few for a pass.", "A lower arrangement may exist. A fragment that is no step's reactant has seldom had such a start.", "Of 161 random states and tops on covered faces, a search twice as long from another seed found one lower by over 0.1 eV for 29 (18%), by 1.12 eV at most, and only a higher one for 25. It found one for 1 of the 2 that had none.", "In 14 random cases with no spin in the narrower cells, VASP's r²SCAN+rVV10 gave the saddles' heights over their two ends within 0.008 eV of this program's on average (1.0% of their mean size), and 0.04 eV at worst."], "outcome": "On the lowest proposed path DFT couldn't converge this step's saddle, so the barrier is only an estimate, which may be too high or too low. The top is no stationary point: DFT relaxed it with its reacting coordinates held where PET-MAD's path was highest, and with springs on any other bond within the adsorbate that was about to part. ", "top_above_the_reactants_eV": {"clean": {"rev-vdW-DF2": 0.22, "r²SCAN+rVV10": 0.21, "optB88-vdW": 0.26, "RPBE": 0.2}}, "top_above_the_free_molecule_eV": {"clean": {"rev-vdW-DF2": -0.93, "r²SCAN+rVV10": -1.26, "optB88-vdW": -0.82, "RPBE": 0.71}}, "entrance": "PET-MAD pressed the molecule through the layer onto the slab and lifted it off in several ways, and DFT relaxed only the highest point of the lowest one or two, with the height of its centre held and springs that keep its bonds from stretching far, which can raise it. A point whose layer then moved by over 0.8 Å is passed over, so the easiest way in may be lower. It lay 3.6 Å from the slab, and at -0.33 eV against the free molecule in rev-vdW-DF2. So no clear barrier over the gas was seen, but the potential may hide one further in.", "in_rev-vdW-DF2": {"apart": {"Ni(CO)4*": "Ni to 2 Ni and 1 Si; C to 1 Ni (×2)"}, "at_the_top": {"bonds_to_the_slab_Å": {"Ni1–Si(s)": [2.4], "Ni1–Ni(s)": [2.6, 2.63], "C2–Ni(s)": [1.91], "C6–Ni(s)": [1.79]}, "own_bonds_Å": {"Ni1–C2": 2.0, "C2–O3": 1.17, "Ni1–C4": 1.79, "C4–O5": 1.15, "C6–O7": 1.17, "Ni1–C8": 1.79, "C8–O9": 1.15}, "bader_charge_e": -0.48, "bader_charges_e": {"Ni1": 0.41, "C2": 0.79, "O3": -1.09, "C4": 0.9, "O5": -1.1, "C6": 0.81, "O7": -1.11, "C8": 0.99, "O9": -1.08}, "work_function_eV": {"the_layer_alone": 4.91, "with_it": 5.03}, "wavenumbers_cm-1": "23i 43 54 65 69 82 98 102 135 156 216 304 326 334 342 362 405 413 443 451 459 483 509 1846 1894 1986 2063", "to_the_nearest_spectators_Å": ["C2–H(l) 2.83", "C6–H(l) 3.03", "O7–H(l) 3.05"], "structure_Å": "Ni1 0.00 0.00 1.87; C2 0.81 -1.81 1.64; O3 1.26 -2.57 2.41; C4 -1.76 -0.10 2.19; O5 -2.83 -0.23 2.61; C6 2.05 1.24 1.49; O7 2.85 1.48 2.30; C8 0.59 0.36 3.53; O9 0.88 0.61 4.61; Ni(s) 0.50 -1.52 -0.22; Si(s) -1.04 0.44 -0.24; Ni(s) 1.25 1.11 -0.11; H(l) -1.68 -3.14 1.44; H(l) 0.08 3.54 1.49; H(l) 5.45 0.13 1.45"}}, "notes": ["On the clean face, the Ni–C distance is already 2.46 Å in the minimum before the saddle, which is past what counts as a bond.", "In RPBE the reactant lies above the free molecule at this structure, so barriers and rates from that state mean little there."], "doubts": ["Some of these results are doubtful; see the notes after them."], "notes_on_the_results": {"doubts": ["In rev-vdW-DF2 1 of 6 starts of Ni(CO)4* didn't stay as they were. The lowest of those became Ni(CO)3* + CO*, 0.02 eV above the given state, which may be short-lived.", "In rev-vdW-DF2 2 of 5 starts of Ni(CO)4* on the clean face didn't stay as they were. The lowest of those became Ni(CO)3* + CO*, 0.41 eV below the given state, which may be short-lived."]}, "run_times": ["a search for a fragment's layers with the learned potential PET-MAD (117 atoms): 1,780 s on 16 vCPUs (AMD EPYC).", "anneals by molecular dynamics, and relaxations with a learned potential, and not DFT (93 atoms): 86 s on one shared H100.", "relaxations with a learned potential, and not DFT (93 atoms): 1 s on one shared H100.", "rev-vdW-DF2 relaxation of a slab in our DFT code, 5 runs (93 atoms): 55 to 172 s each on 16 vCPUs (AMD EPYC, Intel Xeon).", "rev-vdW-DF2 single point on a slab in our DFT code, with a search for lower electronic states, 4 runs (93 to 102 atoms): 27 to 389 s each on 16 vCPUs (AMD EPYC).", "a search for a fragment's poses with the learned potential PET-MAD (99 atoms): 2,211 s on 16 vCPUs (Intel Xeon).", "a search for a step's saddles with the learned potential PET-MAD, 2 runs (99 to 102 atoms): 1,920 to 4,865 s each on 16 vCPUs (AMD EPYC, Intel Xeon).", "a search for a fragment's poses among spectators with the learned potential PET-MAD (102 atoms): 936 s on 16 vCPUs (AMD EPYC).", "rev-vdW-DF2 search for a saddle and its ends in our DFT code, with the learned potential PET-MAD choosing the steps (102 atoms): 11,736 s on 16 vCPUs (Intel Xeon).", "r²SCAN+rVV10 single point on a slab in our DFT code, with a search for lower electronic states, 2 runs (93 to 102 atoms): 152 to 229 s each on 16 vCPUs (AMD EPYC, Intel Xeon).", "optB88-vdW single point on a slab in our DFT code, with a search for lower electronic states, 2 runs (93 to 102 atoms): 64 to 107 s each on 16 vCPUs (AMD EPYC, Intel Xeon).", "RPBE single point on a slab in our DFT code, with a search for lower electronic states, 2 runs (93 to 102 atoms): 58 to 78 s each on 16 vCPUs (Intel Xeon).", "rev-vdW-DF2 force constants of an adsorbate by finite differences in our DFT code, 2 runs (102 atoms): 508 to 988 s each on 16 vCPUs (AMD EPYC, Intel Xeon)."]}